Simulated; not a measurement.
{"formula": "Pt6Cu2Al", "space_group": "P4_2/mnm", "property": "orbital make-up of the electronic states", "method": {"name": "r²SCAN, with Löwdin's projections of the states", "program": "our DFT code", "known_error": "In our tests on 61 crystals, our DFT code and VASP agreed within 0.05 eV on a centre and 1 point on a share nine times in ten, but another choice of orbitals often changes a share by 10 to 60% of itself, and typically moves a centre by 0.1 eV, or by 0.3 for an early metal's d and 0.7 for a metal's p."}, "notes": ["Our DFT code projects the states on free atoms' orbitals, made orthogonal by Löwdin's method, and our own script averages over energy, so counts and shares are approximate.", "A shell's centre is the mean energy of the middle 80% of its filled states, over all its element's atoms, and its marks are the means around their 10% and 90% points. Its count includes its share of the bonds, so a formally empty shell has one too.", "Energies are from the Fermi level, and states are counted down to −12 eV, or −17 for Al 3p. A shell may have gaps between its marks, so its centre is a mean and needn't be a level. Weight in a distant band can pull a mark far out, and the centre too.", "Densities of states are of both spins, and are converged to about 5%, except beside narrow peaks and in dips. Those at the Fermi level are averaged over about 0.1 eV, so beside a steep edge they take in its tail.", "The rest of the states lies in shells that aren't named, such as most elements' outer s, or in no orbital, as between the atoms. Most metals' empty p shells aren't projected on, so their neighbours' counts and shares take in part of that weight.", "These states are calculated without spin–orbit coupling, which would split Pt 5d."], "structure": {"cell": {"a": 8.073, "c": 3.921}, "sites": [["Pt", "4f", 0.3549, 0.3549, 0], ["Pt", "8i", 0.0103, 0.3245, 0], ["Cu", "4g", 0.3182, 0.6818, 0], ["Al", "2a", 0, 0, 0]], "relaxed_in": "r²SCAN", "starting_structure": "a calculated one from the Alexandria database"}, "values": {"filled_shells": {"Pt 5d": {"electrons_per_atom": 9.0, "centre_eV": -3.37, "lower_mark_eV": -5.9, "upper_mark_eV": -0.9}, "Cu 3d": {"electrons_per_atom": 9.7, "centre_eV": -2.5, "lower_mark_eV": -4.4, "upper_mark_eV": -1.1}, "Al 3p": {"electrons_per_atom": 2.2, "centre_eV": -4.89, "lower_mark_eV": -7.6, "upper_mark_eV": -1.6}}, "states_at_the_fermi_level_per_eV_per_atom": 0.5, "mean_states_per_eV_per_atom_in_ranges_from_the_fermi_level": {"−1.5 to 0 eV": 1.22, "−0.3 to 0 eV": 0.57, "0 to 0.3 eV": 0.47, "0 to 1.5 eV": 0.34}, "shares_at_the_fermi_level_percent": {"Pt 5d": 75, "Cu 3d": 10, "Al 3p": 3, "the rest": 13}, "states_at_the_fermi_level_per_eV_per_atom_of_its_element": {"Pt 5d": 0.56, "Cu 3d": 0.22, "Al 3p": 0.12}}, "ground_state": {"method": "r²SCAN", "program": "our DFT code", "energy_above_hull_meV_per_atom": 3, "magnetic_order": "none"}, "notes_on_the_results": {"notes": ["Within 1.5 eV of the Fermi level the density of states, per eV and atom and averaged over about 0.1 eV, is highest (1.95) at −1.35 eV. Within 1.5 eV of the Fermi level it is lowest (0.22) at +1.20 eV."]}, "run_times": {"this_property": ["Our DFT code, r²SCAN single point with density of states (18 atoms, 225 k-points, 1,088-point k-mesh for the density of states): 33 s on 16 vCPUs (AMD EPYC)."]}}